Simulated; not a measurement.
{"formula": "Eu2ZnP2", "space_group": "Cmc2_1", "property": "orbital make-up of the electronic states", "method": {"name": "r²SCAN, with Löwdin's projections of the states", "program": "our DFT code", "known_error": "In our tests on 61 crystals, our DFT code and VASP agreed within 0.05 eV on a centre and 1 point on a share nine times in ten, but another choice of orbitals often changes a share by 10 to 60% of itself, and typically moves a centre by 0.1 eV, or by 0.3 for an early metal's d and 0.7 for a metal's p."}, "notes": ["Our DFT code projects the states on free atoms' orbitals, made orthogonal by Löwdin's method, and our own script averages over energy, so counts and shares are approximate.", "A shell's centre is the mean energy of the middle 80% of its filled states, over all its element's atoms, and its marks are the means around their 10% and 90% points. Its count includes its share of the bonds, so a formally empty shell has one too.", "In our tests against measurement (in arXiv:1505.05245 and arXiv:2007.11150), r²SCAN put the d states of Zn and Cd 1.6 to 3.2 eV too high.", "Energies are from the Fermi level, and states are counted down to −12 eV, or −17 for Eu 5d, Zn 3d and P 3p. A shell may have gaps between its marks, so its centre is a mean and needn't be a level. Weight in a distant band can pull a mark far out, and the centre too.", "Densities of states are of both spins, and are converged to about 5%, except beside narrow peaks and in dips. Those at the Fermi level are averaged over about 0.1 eV, so beside a steep edge they take in its tail.", "The rest of the states lies in shells that aren't named, such as most elements' outer s, or in no orbital, as between the atoms. Most metals' empty p shells aren't projected on, so their neighbours' counts and shares take in part of that weight.", "The d shell of Eu is wide enough to take in part of the neighbours' states, so its weight in the filled states and at the Fermi level can be too high.", "These states are calculated without spin–orbit coupling, which would split Eu 4f.", "The remaining notes are on the crystal's structure and ground state.", "r²SCAN can make the volume of a compound of divalent Eu 5% too small.", "r²SCAN can choose the wrong magnetic order in a metal."], "caution": "The crystal's structure or ground state is in some doubt; see the notes after the results.", "structure": {"cell": {"a": 4.129, "b": 15.745, "c": 7.221}, "sites": [["Eu", "4a", 0, 0.0354, 0], ["Eu", "4a", 0, 0.2055, 0.3317], ["Zn", "4a", 0, 0.4042, 0.1459], ["P", "4a", 0, 0.1674, 0.7274], ["P", "4a", 0, 0.4384, 0.7977]], "relaxed_in": "r²SCAN", "starting_structure": "a measured one from the Crystallography Open Database"}, "values": {"filled_shells": {"Eu 5d": {"electrons_per_atom": 1.7, "centre_eV": null, "lower_mark_eV": null, "upper_mark_eV": -1.3}, "Eu 4f": {"electrons_per_atom": 6.9, "centre_eV": -0.38, "lower_mark_eV": -0.5, "upper_mark_eV": -0.3}, "Zn 3d": {"electrons_per_atom": 9.9, "centre_eV": -8.15, "lower_mark_eV": -8.3, "upper_mark_eV": -7.9}, "P 3p": {"electrons_per_atom": 4.0, "centre_eV": -3.08, "lower_mark_eV": -5.2, "upper_mark_eV": -2.1}}, "states_at_the_fermi_level_per_eV_per_atom": 0.15, "mean_states_per_eV_per_atom_in_ranges_from_the_fermi_level": {"−1.5 to 0 eV": 1.87, "−0.3 to 0 eV": 1.68, "0 to 0.3 eV": 0.13, "0 to 1.5 eV": 0.43}, "shares_at_the_fermi_level_percent": {"Eu 4f": 68, "Eu 5d": 20, "P 3p": 9, "the rest": 4}, "states_at_the_fermi_level_per_eV_per_atom_of_its_element": {"Eu 5d": 0.073, "Eu 4f": 0.26, "Zn 3d": 0.002, "P 3p": 0.032}}, "ground_state": {"method": "r²SCAN", "program": "our DFT code", "energy_above_hull_meV_per_atom": 0, "magnetic_order": "ferromagnetic"}, "notes_on_the_results": {"notes": ["Part of Eu 5d lies far down, among the s bands, which pull its lower mark down to −10.8 eV, and can pull its centre too, which comes out at −4.18 eV, so neither is given as a value.", "Within 1.5 eV of the Fermi level the density of states, per eV and atom and averaged over about 0.1 eV, is highest (10.32) at −0.40 eV. It stays above half of that from −0.53 to −0.28 eV. Unaveraged, it is under 0.002, as in a gap or a very light band, from about −1.27 to −0.77 eV.", "The remaining notes are on the crystal's structure and ground state.", "r²SCAN puts europium's filled 4f states too high, which often closes a gap, and then makes its magnetic order unreliable. In that functional the crystal's electrons nearly fill whole bands, so the real one may well be a semiconductor."]}, "run_times": {"this_property": ["Our DFT code, r²SCAN single point with density of states (10 atoms, 405 k-points, 2,601-point k-mesh for the density of states, spin-polarised): 3.2 min on 16 vCPUs (AMD EPYC)."]}}